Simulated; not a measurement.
{"formula": "LaIr2O6", "space_group": "P-31m", "property": "magnetic ground state among collinear orders", "method": {"name": "r²SCAN", "program": "The DFT code, and the DFT code for spin–orbit coupling, in r²SCAN's locally collinear form", "known_error": "On insulators without a U in our tests, it told rightly whether a magnet has a net moment or is an antiferromagnet in 124 of 135, missed measured ordered moments by 0.4 μB on average, and gave an order to 9 of 22 that really have none. Its competing phases and elements may have used one too. Put on one zero, their energies agreed within 0.13 meV per atom in nine of ten, but about one magnetic run in fifty ended in another state."}, "notes": ["The moments are spins alone, and a site's is that within a sphere whose radius is about 0.4 of its atom's shortest bond. That holds only a third to three quarters of a 4d or 5d ion's spin.", "The values with spin–orbit coupling rest on a further run, with no atom moved and the spins started along c. All the others leave it out.", "The ground state's two gaps alone don't show whether spin–orbit coupling has inverted the bands.", "With spin–orbit coupling a gap in r²SCAN is usually too narrow, unless the bands are inverted, so it needn't be nearer the real one than the gap without.", "The magnetic orders were compared without spin–orbit coupling, which is strong on Ir, and can change which is lowest."], "caution": "Some of these results are doubtful; see the notes after them.", "structure": {"cell": {"a": 5.264, "c": 5.112}, "sites": [["La", "1a", 0, 0, 0], ["Ir", "2d", "1/3", "2/3", 0.5], ["O", "6k", 0.3663, 0, 0.2927]], "relaxed_in": "r²SCAN", "starting_structure": "a calculated one from the Alexandria database"}, "values": {"magnetic_order": "antiferromagnetic", "kind_of_order_is_decided_in_this_method": true, "net_moment_μB_per_formula_unit": 0.0, "site_moments_μB": {"Ir": [0.63, -0.63], "O": [0.17, -0.17]}, "with_spin_orbit": {"sizes_of_spin_moments_μB": {"Ir": 0.54, "O": 0.14}}, "without_it_on_the_same_k_points": {"sizes_of_spin_moments_μB": {"Ir": 0.64, "O": 0.17}}, "list_of_orders": [{"order": "the ground state's order (spins opposed in none of the Ir–Ir pairs at 3.04 Å, all at 5.11 Å and none at 6.08 Å)", "energy_meV_per_magnetic_atom": -7.2}, {"order": "parallel spins", "energy_meV_per_magnetic_atom": 0}, {"order": "spins opposed in 1/3 of the Ir–Ir pairs at 3.04 Å, none at 5.11 Å and 2/3 at 6.08 Å", "energy_meV_per_magnetic_atom": 69}, {"order": "spins opposed in 1/3 of the Ir–Ir pairs at 3.04 Å, none at 5.11 Å and all at 6.08 Å", "energy_meV_per_magnetic_atom": 88}]}, "ground_state": {"method": "r²SCAN", "program": "The DFT code, and the DFT code for spin–orbit coupling, in r²SCAN's locally collinear form", "energy_above_hull_meV_per_atom": 56}, "notes_on_the_results": {"notes": ["By their coarse meshes of k-points, the list's energies can be several meV off.", "Spins are parallel out to 3.04 Å, and opposed in all of the Ir–Ir pairs at 5.11 Å and in none at 5.26 Å. The spins form alternating (001) layers, 5.1 Å apart.", "This is the lowest state found from ten collinear starts. The list's distances and energies, per Ir, are from rougher runs with fewer k-points, on the structure relaxed from parallel spins. With the full k-points, and relaxed only where that promised a gain, this state lies 7.2 meV per Ir below parallel spins. Relaxing this order promised next to no gain, so its structure is the one to which the parallel start relaxed. The list leaves out further states, from +98 up. In the list, the states at 0, +69 and +88 are metals.", "Without a U, the gap in r²SCAN of a compound with moments on an open d shell can be several times too narrow.", "The two runs' gaps are 0.12 eV with the coupling and 0.33 eV without it. The run with the coupling was started afresh, and also from larger moments. The starts ended within 0.1 meV per atom of each other, and the first is given.", "With spin–orbit coupling, Ir's spin density can point many ways within each atom, and r²SCAN has no unique form for that. The run with it takes the locally collinear form, which follows the spin's direction at each point. The gap and Ir's spin can depend strongly on that choice, and on the code. The projected form, which is the DFT code's default and takes only the spin along one axis, tends to give narrower gaps, and the multicollinear form wider ones. None is known to be the most accurate.", "The integral of the spin density's size, whatever its direction, is 2.48 μB per formula unit with the coupling and 2.96 without it."]}}